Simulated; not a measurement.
{"formula": "YSi", "space_group": "Cmcm", "property": "relaxed structure and ground state", "method": {"name": "PBEsol", "program": "VASP 6.6.1", "in_general": "The crystal is relaxed with density functional theory in VASP, a plane-wave PAW code, using PBEsol, a GGA functional, with spin. DFT starts from a learned potential's guess (PET-MAD or PET-OMat) where that lies near the starting structure, and from the starting structure too where the guess goes far. A few collinear magnetic orders are tried wherever a moment survives, and the relaxation keeps the starting symmetry unless such an order lowers it. All this is at 0 K, for perfectly ordered crystals, without zero-point energy, spin–orbit coupling, a Hubbard U or long-range dispersion forces. VASP gives the energies, forces and stresses, and our own optimiser moves the atoms and the cell, with the stress corrected for the finite cutoff."}, "values": {"volume_Å3_per_atom": 21.08, "density_g_per_cm3": 4.61, "formation_energy_eV_per_atom": -0.932, "band_gap_eV": 0.0, "magnetic_order": "none"}, "structure": {"cell": {"a": 4.237, "b": 10.46, "c": 3.806}, "sites": [["Y", "4c", 0, 0.1395, 0.25], ["Si", "4c", 0, 0.4236, 0.25]], "relaxed_in": "PBEsol", "starting_structure": "a calculated one from the Materials Project", "before_relaxation": {"space_group": "Cmcm", "cell": {"a": 4.287, "b": 10.568, "c": 3.834}, "sites": [["Y", "4c", 0, 0.1406, 0.25], ["Si", "4c", 0, 0.4245, 0.25]]}}, "notes_on_the_results": {"notes": ["Relaxed YSi: space group Cmcm, 4 atoms in the primitive cell, 21.08 Å³ per atom, 4.61 g/cm³", "Neighbours: Y has 7 Si (4 at 2.92, 1 at 2.97 and 2 at 3.10 Å) and 6 Y (2 at 3.48 and 4 at 3.67 Å). Si has 2 Si at 2.48 Å (100° apart) and 7 Y (4 at 2.92, 1 at 2.97 and 2 at 3.10 Å).", "Formation energy: −0.932 eV per atom, from hcp Y (space group P6_3/mmc) and Si (space group Fd-3m).", "Magnetism: no moments. No lower state came from starting with parallel spins.", "Band gap (PBEsol): none, so it is a metal. The density of states at the Fermi level, averaged over about 0.1 eV, is 0.53 per eV per atom."]}, "run_times": {"this_calculation": ["VASP, PBEsol single point, 3 runs (4 atoms, light settings): from 13 s (270 k-points) to 28 s (270 k-points, spin-polarised) on 16 vCPUs, summing to 55 s.", "The learned potential PET-OMat, finite-difference Hessian to precondition DFT's relaxation, 2 runs (4 atoms): 8 to 13 s each on 4 vCPUs (AMD EPYC).", "VASP, PBEsol relaxation, 2 runs (4 atoms): 33 s (216 k-points, 4 steps) and 2.8 min (1,408 k-points, 5 steps) on 16 vCPUs.", "VASP, PBEsol single point with band energies (4 atoms, 480 k-points, bands at 220 k-points): 43 s on 16 vCPUs (AMD EPYC).", "Together these used 81 vCPU-minutes."]}}